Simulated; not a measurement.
{"series": "Substitutional C at the 30° Shockley partial in diamond-cubic elements", "what_changes": "the host", "about": "These values are gathered from the members' own records, and the series may have further members that aren't given here. A pair of members is compared in the methods that have both. The methods disagree on it if two put it in opposite orders, each by more than any stated margin, and it's otherwise too close to tell if one is within that margin. Signs are counted likewise. A percentage is null where the mean size is within the margin. Agreement between methods doesn't show that they're right.", "quantities": [{"quantity": "the binding energy at the best place found, with the Fermi level at mid-gap unless a note says otherwise, in eV (positive for attraction)", "methods_and_checks": ["Plane-wave PAW DFT, on periodic arrays of dislocations 1 to 4 nm apart. r²SCAN relaxed the structures, and the other methods are single points. This kind of calculation missed its small check against measurements. In Si, r²SCAN binds neutral O 44% and neutral B 90% more strongly than measured, and neutral Au 53% more weakly, though measurements average over sites. A weaker check of sites, mostly against images of nitride alloys, passed with 9 of 10: in eight cases in GaN, AlN and diamond (four from one experiment) r²SCAN puts the solute on the observed side of the core, as its size alone would, and in GaN it picks the dislocation that gathers more Al, but not the one that gathers more Mg. Binding energies in other hosts, and the charge levels, are unchecked."], "members": [{"member": "Si", "r²SCAN": 0.64, "HSE06": 0.66, "dielectric-dependent r²SCAN hybrid": 0.66}, {"member": "Ge", "note": "Its record lists doubts.", "r²SCAN": 0.57, "HSE06": 0.6, "dielectric-dependent r²SCAN hybrid": 0.58}], "agreement": {"margin": 0.03, "all methods": {"on_each_member's_sign": {"agree": 2, "disagree": 0}, "on_each_pair's_order": {"agree": 1, "disagree": 0}}, "HSE06 against r²SCAN": {"on_each_member's_sign": {"agree": 2, "disagree": 0}, "on_each_pair's_order": {"agree": 1, "disagree": 0}, "mean_difference": 0.025, "mean_absolute_difference_as_percent_of_the_mean_size": 4.1, "mean_absolute_difference_in_changes_between_members_as_percent_of_their_mean_size": 14.3}, "dielectric-dependent r²SCAN hybrid against r²SCAN": {"on_each_member's_sign": {"agree": 2, "disagree": 0}, "on_each_pair's_order": {"agree": 1, "disagree": 0}, "mean_difference": 0.015, "mean_absolute_difference_as_percent_of_the_mean_size": 2.5, "mean_absolute_difference_in_changes_between_members_as_percent_of_their_mean_size": 14.3}}}]}